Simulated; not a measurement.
{"formula": "Sn", "space_group": "P6/mmm", "property": "relaxed structure and formation energy", "method": {"name": "r²SCAN", "program": "dft", "known_error": "On elements in our tests, it missed measured volumes by 1.5% on average. Its competing phases and elements may have used any of our builds. Put on one zero, their energies agreed within 0.13 meV per atom in nine of ten, but about one magnetic run in fifty ended in another state."}, "notes": ["A learned potential took the relaxation's first steps, and DFT finished it. No distortion of lower symmetry was looked for, except any that an order of spins or orbitals brings, so the crystal may be unstable against one.", "The values with spin–orbit coupling rest on a further run, with no atom moved. All the others leave it out.", "The hull is built from a list of measured and predicted phases of these elements, in the same method. Most of those were relaxed by a learned potential and then loosely by DFT, which in a few left the potential's cell as it was.", "The states at the Fermi level are averaged over about 0.1 eV.", "The formation energy is relative to grey Sn.", "r²SCAN puts grey tin, the reference for Sn, about 0.1 eV per atom too far below white tin, the metal (against the real difference in Mehl et al., arXiv:2010.07168). So a metal's formation energy can be about 0.1 eV too high for each Sn atom, as our fit to measured intermetallics also finds, with a wide scatter. That changes its energy above the hull only where elemental Sn is a competing phase."], "values": {"formation_energy_eV_per_atom": 0.136, "energy_above_hull_meV_per_atom": 136, "cohesive_energy_eV_per_atom": 3.12, "band_gap_eV": 0.0, "states_at_fermi_level_per_eV_per_atom": 0.47, "unenhanced_sommerfeld_coefficient_mJ_per_K2_per_mol_of_atoms": 1.11, "density_g_per_cm3": 7.16, "volume_Å3_per_atom": 27.51, "magnetic_order": "none", "formation_energy_with_spin_orbit_eV_per_atom": 0.138, "band_gap_with_spin_orbit_eV": 0.0, "states_at_fermi_level_with_spin_orbit_per_eV_per_atom": 0.47, "dimensions_of_bonding": 3, "is_polar": false, "nearest_neighbours_Å": {"Sn–Sn": 3.02}, "neighbours": {"Sn": "8 Sn (2 at 3.02 and 6 at 3.24 Å) [hexagonal bipyramid]"}}, "measured": ["Measured on Sn (β (white), I41/amd): Sommerfeld coefficient 1.78 mJ/(K²·mol of atoms).", "Measured on Sn (I41/amd): Sommerfeld coefficient 1.74 mJ/(K²·mol of atoms).", "Measured on Sn (I41/amd): Sommerfeld coefficient 1.78 mJ/(K² mol of atoms) (from the heat capacity).", "Measured on Sn (α (gray tin)): band gap 0.0 eV.", "Measured on Sn (α): band gap 0.0 eV (0 K, direct).", "Measured on Sn (α): band gap 0.0 eV (300 K, direct).", "Measured on Sn (I41/amd): cohesive energy 3.13 eV per atom.", "Measured on Sn (phase not stated): cohesive energy 302 kJ/mol (heat of sublimation at 0 K, vapor pressure).", "Measured on Sn (I41/amd): cohesive energy 3.12 eV per atom (0 K).", "Measured on Sn (body-centred tetragonal, I41/amd): density 7.28 g/cm³.", "Measured on Sn (β (white, body-centred tetragonal), I41/amd): density 7.29 g/cm³.", "Measured on Sn (β (white), I41/amd): density 7.31 g/cm³ (293 K).", "Measured on Sn (gray, Fd-3m): formation enthalpy -2.1 kJ/mol (298 K, relative to white Sn).", "Measured on Sn (grey, Fd-3m): formation enthalpy -2.1 kJ/mol, or -0.0218 eV/atom (298 K).", "Measured on Sn (grey tin, Fd-3m): formation enthalpy -2.09 kJ/mol, or -0.0217 eV/atom (298 K, relative to white tin).", "Measured on Sn (I41/amd): volume 27.05 Å³/atom (diffraction).", "Measured on Sn (I41/amd): volume 27.06 Å³/atom (298 K, diffraction)."], "structure": {"cell": {"a": 3.241, "c": 3.025}, "sites": [["Sn", "1a", 0, 0, 0]], "relaxed_in": "r²SCAN", "before_relaxation": {"source": "a calculated one from the Open Quantum Materials Database", "space_group": "P6/mmm", "cell": {"a": 3.238, "c": 3.042}, "sites": [["Sn", "1a", 0, 0, 0]]}}, "notes_on_the_results": {"notes": ["Another structure of this formula, a measured one (COD 9008568) in space group Fd-3m, lies 135 meV per atom below the crystal. That structure has a formation energy of 0.000 eV per atom and 35.6 Å³ per atom, and is listed with 2 atoms in its primitive cell. On its own mesh of k-points, that structure's gap is zero in r²SCAN.", "No moments survive from a start with parallel spins."]}, "run_times": {"relaxation_and_ground_state": ["The learned potential PET-MAD, first guess at the structure, which DFT may not use (1 atom): 9 s on 4 vCPUs (Intel Xeon).", "r²SCAN single point (1 atom, 392 k-points, spin-polarised): 5 s on 4 vCPUs (AMD EPYC).", "r²SCAN relaxation, 2 runs (1 atom, 5 steps): 8 s (4,352 k-points) and 11 s (8,800 k-points) on 4 vCPUs (AMD EPYC).", "r²SCAN single point with band energies (1 atom, 1,872 k-points, bands at 536 k-points): 6 s on 4 vCPUs (AMD EPYC).", "r²SCAN single point with density of states (1 atom, 5,700 k-points): 7 s on 4 vCPUs (AMD EPYC).", "r²SCAN+SOC single point with density of states (1 atom, 5,700 k-points): 16 s on 4 vCPUs (AMD EPYC).", "Together these used 4.1 vCPU-minutes."]}}